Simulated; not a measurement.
{"material": "ZrO2 with Al on 6.25% of the cation sites, Ce on 3.12% of the cation sites and compensating vacancies on 1.56% of the O sites, stress-free", "series": ["Fluorite oxides with 2 Al on cation sites, 1 Ce on cation sites and 1 anion vacancy, in a cell of 32 formula units, stress-free: the host changes", "ZrO2 with 2 Al on cation sites, 1 X on cation sites and 1 anion vacancy, in a cell of 32 formula units, stress-free: the element X changes", "ZrO2 with 2 X on cation sites, 1 Ce on cation sites and 1 anion vacancy, in a cell of 32 formula units, stress-free: the element X changes", "ZrO2 with 2n Al on cation sites, n Ce on cation sites and n anion vacancies, in a cell of 32 formula units, stress-free: the number n changes"], "method": "Plane-wave PAW DFT in our DFT code, with static nuclei, in a neutral periodic cell of 32 formula units, Zr29Al2CeO63. Structures were searched with the learned potential PET-MAD, which also proposed the steps, and relaxed on r²SCAN+rVV10's forces at the k-point (¼, ¼, ¼). Values in r²SCAN, PBEsol and LDA are each relaxed again in that functional, on its own lattice, and HSE06's are single points on the r²SCAN+rVV10 structures. Energies, gaps and charges are taken on four k-points that include Γ, after a search for lower electronic states, which also tries spin in the main method, and in the others if the gap is narrow. A gap is between the last filled and the first empty level there, a defect's included. The smooth cutoff is centred at 570 eV, or 510 eV in HSE06. The cell's edges are free and its angles held, but for the monoclinic phase's own. The polar phase's long axis is a, its polar and spacer layers alternate along b, and its polar axis is c. Space groups are those of the pure oxides. Each phase was tested for a plateau by relaxing its atoms further, towards 0.001 eV/Å, and then its cell if they moved, and any fall of over 0.5 meV per formula unit was kept. The cations are in one fixed quasi-random arrangement. Coordinations are Hoppe's effective ones, with their weighted bond lengths. PET-MAD tried each compensating vacancy or guest anion on each site in turn, separately in each stress-free phase. The search for the tetragonal phase leans against forms in which Hf and Zr lose their eighth bond, and of two searches for a sevenfold phase, one that keeps it whole is preferred to one that half collapses. Two cells' levels are lined up by the mean electrostatic potential at their O atoms. There is no vibrational, surface or interface energy.", "known_errors": ["The checks against measurements give mean differences, for r²SCAN+rVV10 unless another method is named. Our marks were set beforehand. A value's is in brackets, and changes between compositions or stresses have to be within 50% of their size, with 80% going the right way.", "The polar phase's lattice constants, against measured ones of HfO2 with Ce, Y or Zr and of ZrO2: 0.6% off on 16 values (mark 1%). This met our marks.", "The HSE06 gap, against a film of Hf0.5Zr0.5O2: 6% too high on 1 value (mark 10%). This met our marks.", "The tetragonal phase's energy over the monoclinic's at 0 K, against the heats of that change in hot HfO2 and ZrO2: 28% too high on 2 values (mark 30%); the change is 98% off. This missed our marks.", "Whether the dopants with which one lab found a high remanent polarisation (Y, La, Sr, Ba, Nd, Sm and Er) favour polar over monoclinic HfO2, at 6.25%, more than those with a low one (Al, Ga, In, Mg, Co and Ni): 42 of 42 pairs go the right way. This met our marks. The order within either group wasn't tested.", "Which way HfO2's phases move with more Y, Sr, Ba, Mg or Ce, against experiment: 5 of 6 go the right way. This met our marks. The wrong one is Mg's.", "Other dopants weren't checked, nor the effects of vacancies or strain.", "VASP's r²SCAN+rVV10 differs by 6% on 23 energies (of 36 meV per formula unit on average).", "In undoped crystals, on 33 energies (of 47 meV per formula unit on average), the differences from the RPA are 6% for r²SCAN+rVV10, 33% for r²SCAN, 13% for PBEsol, 35% for LDA and 50% for HSE06.", "A doped cell's stress-free phases are searched twice, the second time harder. So a lower form may remain.", "Another quasi-random arrangement of the dopants changed 84 energies between phases by 24% on average, and 28 meV per formula unit at most."], "energy_over_the_polar_phase_meV_per_formula_unit": {"monoclinic (P2₁/c)": {"r²SCAN+rVV10": -24.2, "r²SCAN": -38.6, "PBEsol": -42.2, "LDA": -30.1, "HSE06": -52.9, "methods_agree_on_the_sign": "yes"}, "antipolar orthorhombic (Pbca)": {"r²SCAN+rVV10": -2.7, "r²SCAN": 0.8, "PBEsol": -3.2, "LDA": -5.5, "HSE06": 1.5, "methods_agree_on_the_sign": "too close to tell"}, "tetragonal (P4₂/nmc)": {"r²SCAN+rVV10": -29.1, "r²SCAN": -29.8, "PBEsol": -25.6, "LDA": -40.6, "HSE06": -32.4, "methods_agree_on_the_sign": "yes"}}, "lowest_of_these": {"r²SCAN+rVV10": "tetragonal", "r²SCAN": "monoclinic", "PBEsol": "monoclinic", "LDA": "tetragonal", "HSE06": "monoclinic"}, "r²SCAN+rVV10_over_the_polar_phase_in_two_other_quasi_random_arrangements_searched_once_meV_per_formula_unit": [{"monoclinic": -22.6, "antipolar": -3.5, "tetragonal": -23.3}, {"monoclinic": -23.1, "antipolar": -2.6, "tetragonal": -26.5}], "changes": {"from": "ZrO2, stress-free", "the monoclinic (P2₁/c) phase's energy over the polar phase's, in meV per formula unit": {"r²SCAN+rVV10": 10.0, "r²SCAN": 11.8, "PBEsol": 10.5, "LDA": 9.4, "HSE06": 9.8, "methods_agree_on_the_sign": "yes"}, "the antipolar orthorhombic (Pbca) phase's energy over the polar phase's, in meV per formula unit": {"r²SCAN+rVV10": 11.1, "r²SCAN": 10.8, "PBEsol": 8.0, "LDA": 7.7, "HSE06": 8.9, "methods_agree_on_the_sign": "yes"}, "the tetragonal (P4₂/nmc) phase's energy over the polar phase's, in meV per formula unit": {"r²SCAN+rVV10": -55.9, "r²SCAN": -60.2, "PBEsol": -51.6, "LDA": -50.7, "HSE06": -64.1, "methods_agree_on_the_sign": "yes"}, "the polar phase's gap, in eV": {"r²SCAN+rVV10": -2.41, "r²SCAN": -2.43, "PBEsol": -2.11, "LDA": -2.12, "HSE06": -2.04, "methods_agree_on_the_sign": "yes"}, "the polar phase's last filled and first empty levels, in eV": {"HSE06": [0.1, -1.94]}}, "phases": {"polar orthorhombic (Pca2₁)": {"search": "PET-MAD relaxed 91 starts, of which 85 kept this phase, and r²SCAN+rVV10 refined 18.", "r²SCAN+rVV10": {"a_b_c_A": [5.265, 5.056, 5.069], "volume_per_cation_site_A3": 33.73, "by_element": {"Al": {"coordination": 5.7, "bond_A": 1.957, "bader_charge_e": 2.6}, "Zr": {"coordination": 6.5, "bond_A": 2.137, "bader_charge_e": 2.69}, "Ce": {"coordination": 5.8, "bond_A": 2.244, "bader_charge_e": 2.37}, "O": {"coordination": 3.3, "bond_A": 2.126, "bader_charge_e": -1.36}}, "mean_anion_shifts_from_fluorite_A": {"tetragonal_along_a": 0.364, "polar_along_c": 0.24, "antipolar_along_c": 0.271}, "rms_shift_from_the_pure_phase_A": 0.16}, "r²SCAN": {"a_b_c_A": [5.282, 5.066, 5.083]}, "PBEsol": {"a_b_c_A": [5.25, 5.047, 5.059]}, "LDA": {"a_b_c_A": [5.201, 5.013, 5.021]}, "gap_eV": {"r²SCAN+rVV10": 1.99, "r²SCAN": 1.97, "PBEsol": 1.76, "LDA": 1.78, "HSE06": 3.48}, "lowest_sites_found": [{"what": "anion vacancy", "bonded_sites": ["Al", "Ce", "Zr", "Zr"], "nearest_dopant_A": 2.2}]}, "monoclinic (P2₁/c)": {"search": "PET-MAD relaxed 91 starts, of which 91 kept this phase, and r²SCAN+rVV10 refined 18.", "r²SCAN+rVV10": {"a_b_c_A": [5.284, 5.13, 5.2], "angles_deg": [90.0, 90.0, 99.0], "volume_per_cation_site_A3": 34.8, "by_element": {"Al": {"coordination": 5.3, "bond_A": 1.934, "bader_charge_e": 2.59}, "Zr": {"coordination": 6.6, "bond_A": 2.137, "bader_charge_e": 2.68}, "Ce": {"coordination": 6.6, "bond_A": 2.254, "bader_charge_e": 2.4}, "O": {"coordination": 3.3, "bond_A": 2.125, "bader_charge_e": -1.35}}}, "r²SCAN": {"a_b_c_A": [5.314, 5.151, 5.201], "angles_deg": [90.0, 90.0, 99.2]}, "PBEsol": {"a_b_c_A": [5.283, 5.127, 5.185], "angles_deg": [90.0, 90.0, 99.4]}, "LDA": {"a_b_c_A": [5.23, 5.085, 5.152], "angles_deg": [90.0, 90.0, 99.3]}, "gap_eV": {"r²SCAN+rVV10": 2.32, "r²SCAN": 2.32, "PBEsol": 2.09, "LDA": 2.11, "HSE06": 3.93}, "last_filled_and_first_empty_levels'_shifts_from_the_polar_phase_eV": {"HSE06": [-0.06, 0.38]}, "lowest_sites_found": [{"what": "anion vacancy", "bonded_sites": ["Al", "Zr", "Zr"], "nearest_dopant_A": 2.0}]}, "antipolar orthorhombic (Pbca)": {"search": "PET-MAD relaxed 91 starts, of which 91 kept this phase, and r²SCAN+rVV10 refined 18.", "r²SCAN+rVV10": {"a_b_c_A": [5.234, 5.038, 5.085], "volume_per_cation_site_A3": 33.52, "by_element": {"Al": {"coordination": 5.4, "bond_A": 1.945, "bader_charge_e": 2.59}, "Zr": {"coordination": 6.7, "bond_A": 2.143, "bader_charge_e": 2.68}, "Ce": {"coordination": 6.6, "bond_A": 2.281, "bader_charge_e": 2.41}, "O": {"coordination": 3.3, "bond_A": 2.129, "bader_charge_e": -1.36}}}, "r²SCAN": {"a_b_c_A": [5.243, 5.052, 5.099]}, "PBEsol": {"a_b_c_A": [5.223, 5.028, 5.074]}, "LDA": {"a_b_c_A": [5.183, 4.991, 5.033]}, "gap_eV": {"r²SCAN+rVV10": 2.21, "r²SCAN": 2.2, "PBEsol": 1.99, "LDA": 2.02, "HSE06": 3.8}, "last_filled_and_first_empty_levels'_shifts_from_the_polar_phase_eV": {"HSE06": [-0.03, 0.29]}, "lowest_sites_found": [{"what": "anion vacancy", "bonded_sites": ["Al", "Zr", "Zr"], "nearest_dopant_A": 2.1}]}, "tetragonal (P4₂/nmc)": {"search": "PET-MAD relaxed 91 starts, of which 91 kept this phase, and r²SCAN+rVV10 refined 18.", "r²SCAN+rVV10": {"a_b_c_A": [5.215, 5.1, 5.081], "volume_per_cation_site_A3": 33.78, "by_element": {"Al": {"coordination": 4.0, "bond_A": 1.796, "bader_charge_e": 2.58}, "Zr": {"coordination": 6.5, "bond_A": 2.144, "bader_charge_e": 2.69}, "Ce": {"coordination": 7.2, "bond_A": 2.297, "bader_charge_e": 2.41}, "O": {"coordination": 3.1, "bond_A": 2.116, "bader_charge_e": -1.36}}, "rms_shift_from_the_pure_phase_A": 0.25, "share_of_Hf_and_Zr_with_eight_bonds_of_those_that_vacancies_allow": 0.71}, "r²SCAN": {"a_b_c_A": [5.238, 5.112, 5.091]}, "PBEsol": {"a_b_c_A": [5.195, 5.089, 5.07]}, "LDA": {"a_b_c_A": [5.047, 5.071, 5.047]}, "gap_eV": {"r²SCAN+rVV10": 2.43, "r²SCAN": 2.4, "PBEsol": 2.17, "LDA": 2.3, "HSE06": 3.99}, "last_filled_and_first_empty_levels'_shifts_from_the_polar_phase_eV": {"HSE06": [-0.12, 0.39]}, "lowest_sites_found": [{"what": "anion vacancy", "bonded_sites": ["Al", "Zr", "Zr", "Zr"], "nearest_dopant_A": 2.1}]}, "non-polar orthorhombic (Pbcn)": {"search": "PET-MAD relaxed 155 starts, of which 16 kept this phase, and r²SCAN+rVV10 refined 2.", "not_found": "In r²SCAN+rVV10 it relaxed to a structure nearer to the tetragonal phase. It ended 0.18 Å rms from the pure tetragonal phase, with 0 atoms over 0.7 Å from its sites, and 14% of the way to the polar phase. That end lies at -16.3 meV per formula unit from the polar phase."}}, "r²SCAN+rVV10_structure_of_the_polar_phase": {"cell_A": [[10.529, 0.0, 0.0], [0.0, 10.112, 0.0], [0.0, 0.0, 10.139]], "fractional_positions": {"Al": "0.0314 0.9958 0.0153; 0.5266 0.4948 0.5066", "Zr": "0.0153 0.0155 0.4923; 0.9829 0.2353 0.2374; 0.9802 0.2380 0.7541; 0.0154 0.5105 0.0018; 0.0055 0.5046 0.5071; 0.9864 0.7424 0.2503; 0.9867 0.7481 0.7598; 0.2371 0.0091 0.2436; 0.2262 0.0120 0.7569; 0.2618 0.2398 0.9968; 0.2683 0.2399 0.5002; 0.2324 0.5025 0.7456; 0.2677 0.7413 0.9973; 0.2441 0.7642 0.5265; 0.5109 0.0052 0.9935; 0.5130 0.0022 0.4952; 0.4896 0.2423 0.2496; 0.4840 0.2445 0.7463; 0.5170 0.5100 0.9938; 0.4933 0.7521 0.2475; 0.4862 0.7298 0.7352; 0.7397 0.0086 0.2383; 0.7318 0.0120 0.7488; 0.7614 0.2444 0.9970; 0.7648 0.2416 0.4944; 0.7258 0.5054 0.2537; 0.7351 0.5095 0.7444; 0.7698 0.7488 0.9996; 0.7671 0.7495 0.5074", "Ce": "0.2428 0.5004 0.2635", "O": "0.1354 0.1359 0.1191; 0.1176 0.1511 0.3707; 0.1317 0.1441 0.6262; 0.0973 0.1263 0.8788; 0.0719 0.4027 0.1756; 0.1748 0.4089 0.4481; 0.0600 0.4093 0.6851; 0.1809 0.4049 0.9247; 0.1355 0.6461 0.1279; 0.1143 0.6462 0.3857; 0.1301 0.6393 0.6342; 0.1175 0.6432 0.8791; 0.0678 0.9084 0.1757; 0.1809 0.9172 0.4201; 0.0819 0.8946 0.6567; 0.1800 0.9076 0.9339; 0.3884 0.1052 0.1240; 0.3690 0.1093 0.3738; 0.3832 0.1019 0.6233; 0.3579 0.1080 0.8737; 0.3187 0.3310 0.1738; 0.4227 0.3655 0.4184; 0.3129 0.3344 0.6795; 0.4307 0.3429 0.9252; 0.3930 0.6105 0.1288; 0.3826 0.6041 0.5904; 0.3666 0.6030 0.8653; 0.3218 0.8421 0.1751; 0.4172 0.8311 0.4258; 0.3190 0.8404 0.6920; 0.4348 0.8368 0.9233; 0.6366 0.1424 0.1220; 0.6164 0.1363 0.3724; 0.6316 0.1405 0.6200; 0.6038 0.1407 0.8716; 0.5698 0.4025 0.1641; 0.6726 0.4027 0.4282; 0.5609 0.4104 0.6687; 0.6796 0.4087 0.9169; 0.6404 0.6449 0.1239; 0.5662 0.6088 0.3667; 0.6342 0.6347 0.6119; 0.6161 0.6454 0.8675; 0.5736 0.9097 0.1676; 0.6691 0.8910 0.4084; 0.5699 0.8983 0.6657; 0.6826 0.9105 0.9242; 0.8931 0.0975 0.1066; 0.8661 0.1054 0.3663; 0.8843 0.1046 0.6192; 0.8437 0.1280 0.8596; 0.8157 0.3376 0.1796; 0.9290 0.3425 0.4209; 0.8162 0.3453 0.6679; 0.9301 0.3466 0.9298; 0.8877 0.6038 0.1302; 0.8512 0.6113 0.3807; 0.8851 0.6127 0.6318; 0.8659 0.6136 0.8780; 0.8201 0.8388 0.1777; 0.9309 0.8462 0.4271; 0.8217 0.8459 0.6786; 0.9374 0.8602 0.9300"}}, "run_times": ["one phase's search with PET-MAD, and its r²SCAN+rVV10 relaxations in our DFT code, 20 runs (95 atoms): 579 to 4,132 s each on 8 vCPUs (AMD EPYC, Intel Xeon).", "tighter r²SCAN+rVV10 relaxations of the phases in our DFT code, 12 runs (95 atoms): 52 to 478 s each on 8 vCPUs (AMD EPYC, Intel Xeon).", "r²SCAN+rVV10 single points in our DFT code, with a search for lower electronic states and Bader charges (95 atoms): 1,107 s on 8 vCPUs (AMD EPYC).", "the phases, bands and saddle relaxed again in r²SCAN, in our DFT code, with steps from PET-MAD (95 atoms): 2,513 s on 8 vCPUs (Intel Xeon).", "tighter r²SCAN relaxations of the phases in our DFT code (95 atoms): 308 s on 8 vCPUs (Intel Xeon).", "r²SCAN single points in our DFT code, with a search for lower electronic states (95 atoms): 776 s on 8 vCPUs (Intel Xeon).", "the phases, bands and saddle relaxed again in PBEsol, in our DFT code, with steps from PET-MAD (95 atoms): 983 s on 8 vCPUs (Intel Xeon).", "tighter PBEsol relaxations of the phases in our DFT code (95 atoms): 126 s on 8 vCPUs (AMD EPYC).", "PBEsol single points in our DFT code, with a search for lower electronic states (95 atoms): 446 s on 8 vCPUs (AMD EPYC).", "the phases, bands and saddle relaxed again in LDA, in our DFT code, with steps from PET-MAD (95 atoms): 2,136 s on 8 vCPUs (Intel Xeon).", "tighter LDA relaxations of the phases in our DFT code (95 atoms): 120 s on 8 vCPUs (AMD EPYC).", "LDA single points in our DFT code, with a search for lower electronic states (95 atoms): 334 s on 8 vCPUs (Intel Xeon).", "HSE06 single points in our DFT code, with a search for lower electronic states (95 atoms): 2,791 s on 16 vCPUs (AMD EPYC).", "r²SCAN+rVV10 single points in our DFT code, with a search for lower electronic states, 2 runs (95 atoms): 211 to 328 s each on 8 vCPUs (Intel Xeon).", "HSE06 single points in our DFT code, with a search for lower electronic states (95 atoms): 15 s on one H100."]}